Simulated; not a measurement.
{"formula": "MgZrRhAl", "space_group": "F-43m", "property": "second-order optical susceptibility", "method": {"name": "r²SCAN perturbation theory to third order, for the electrons at low frequency with the ions held", "program": "The DFT code, with our own scripts for the figures over directions", "known_error": "In our tests on CdTe, ZnGeP₂, GaAs and ZnO, whose gaps in r²SCAN are under 1.5 eV, the largest entries were 1.2, 1.2, 1.35 and 3.2 times those measured with infrared light (ZnO's by Zu et al., arXiv:2304.14532), and a smaller entry was far rougher."}, "notes": ["The response has local fields but no excitons, and keeps r²SCAN's own gap, which is about 0.9 eV on its k-mesh, though a mesh can miss the band edges.", "d is half of χ⁽²⁾, in Voigt's notation with x, y and z along a, b and c. Symmetry, and Kleinman's at low frequency, gives the entries that aren't listed, and all change sign in the inverted crystal.", "A powder's d is Kurtz and Perry's root mean square over orientations, which ignores phase matching. The largest d is a size, without its sign.", "A direction in square brackets is a lattice vector's.", "The remaining notes are on the crystal's structure and ground state.", "In an intermetallic compound, boride, carbide or silicide of a transition metal, the gap in r²SCAN can be too wide as well as too narrow."], "values": {"powder_d_pm_per_V": 79.2, "largest_d_with_pump_and_harmonic_polarised_alike_pm_per_V": 108, "light_polarised_for_that_d": "along [111]", "d_pm_per_V": {"d14": -93.8}, "refractive_index": 4.517, "miller_ratio_pm_per_V": 0.011}, "structure": {"cell": {"a": 6.43}, "sites": [["Mg", "4a", 0, 0, 0], ["Zr", "4c", 0.25, 0.25, 0.25], ["Rh", "4b", 0.5, 0.5, 0.5], ["Al", "4d", 0.75, 0.75, 0.75]], "relaxed_in": "r²SCAN", "starting_structure": "a calculated one from the Open Quantum Materials Database"}, "ground_state": {"method": "r²SCAN", "program": "dft", "energy_above_hull_meV_per_atom": 53, "magnetic_order": "none"}, "notes_on_the_results": {"notes": ["Miller's ratio is the powder's d over the cube of the mean linear susceptibility. The run bounds its own numerical error at 0.03 pm/V in an entry of d."]}, "run_times": {"this_property": ["r²SCAN DFPT Raman tensors and χ⁽²⁾ with their ground state (4 atoms, 5×5×5 k-mesh, 6×6×6 k-mesh for the density and further k-points of its own for the field's response): 19 s on 16 vCPUs (Intel Xeon)."]}}